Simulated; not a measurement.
{"formula": "CH7N7O4", "space_group": "Pc", "property": "relaxed structure and formation energy", "method": {"name": "r²SCAN+rVV10", "program": "dft", "known_error": "On molecular and organic crystals with hydrogen in our tests, none with a Hubbard U, it put 14 formation energies 0.1 eV per atom below their measured enthalpies, and made volumes 5% too small, on average. Its competing phases and elements may have used any of our builds. Put on one zero, their energies agreed within 0.13 meV per atom in nine of ten, but about one magnetic run in fifty ended in another state."}, "notes": ["The hull is built from a list of measured and predicted phases of these elements, in the same method. Most of those were relaxed by a learned potential and then loosely by DFT, which in a few left the potential's cell as it was.", "The formation energy leaves out zero-point energy, which matters with so much hydrogen, and in our tests those of compounds rich in N–H bonds lay 0.06 to 0.19 eV per atom below their measured enthalpies.", "The cohesive energy is relative to free atoms, and not to free molecules.", "An organic compound can lie far above the hull and still keep, since its bonds change only over high barriers.", "The groups are judged by their atoms' distances, and leave out bonds to metals.", "A label such as H1 counts that element's sites, in the structure's order.", "The formation energy is relative to graphite, H₂ molecules, O₂ molecules and N₂ molecules.", "Another structure of this formula may hold other molecules, as an isomer does, and then isn't a form of the same compound.", "In a crystal of molecules, the gap in r²SCAN+rVV10 was typically 35 to 45% narrower than by G₀W₀ in our tests."], "caution": "Some of these results are doubtful; see the notes after them.", "values": {"formation_energy_eV_per_atom": -0.21, "energy_above_hull_meV_per_atom": 481, "cohesive_energy_eV_per_atom": 3.84, "band_gap_eV": 2.51, "gap_is_direct": false, "least_direct_gap_eV": 2.59, "density_g_per_cm3": 1.8, "volume_Å3_per_atom": 8.78, "magnetic_order": "none", "covalent_groups_of_non_metals_per_formula_unit": {"CH7N4": 1, "N3O4": 1}, "dimensions_of_bonding": 0, "is_polar": true, "nearest_neighbours_Å": {"H–N": 1.01, "O–N": 1.22, "C–N": 1.32, "N–N": 1.36}, "neighbours": {"C": "3 N (1 at 1.32, 1 at 1.33 and 1 at 1.34 Å)", "H1": "1 N at 1.01 Å, facing 1 O at 1.92 Å (N–H···O 178°)", "H2, H3, H4, H6 and H7": "1 N at 1.01 to 1.02 Å, facing 1 O at 2.00 to 2.23 Å (N–H···O 141 to 173°)", "H5": "1 N at 1.02 Å, facing 1 O at 2.49 Å (N–H···O 139°)", "O1, O2, O3 and O4": "1 N at 1.22 to 1.25 Å", "N1 and N7": "2 H at 1.01 Å (119° apart) and 1 C at 1.32 to 1.33 Å", "N2 and N3": "2 O at 1.22 to 1.25 Å and 1 N at 1.36 to 1.38 Å", "N4": "2 N at 1.36 and 1.38 Å (117° apart)", "N5": "1 H at 1.02 Å, 1 C at 1.34 Å and 1 N at 1.40 Å (C–N–N 119°)", "N6": "2 H at 1.02 Å (108° apart) and 1 N at 1.40 Å"}, "lowest_mixture_of_other_formulas": [{"formula": "NH4HCO3", "space_group": "Pccn", "share_of_atoms": 0.526, "formation_energy_eV_per_atom": -0.965, "structure_is_from": "the Materials Project"}, {"formula": "N2", "space_group": "P4_2/mnm", "share_of_atoms": 0.316, "formation_energy_eV_per_atom": -0.047, "structure_is_from": "the Materials Project"}, {"formula": "H2O", "space_group": "R-3", "share_of_atoms": 0.158, "formation_energy_eV_per_atom": -1.067, "structure_is_from": "the Materials Project"}], "energy_above_that_mixture_meV_per_atom": 481}, "measured": ["The calculation began from the structure of COD 4300230 (Inorganic Chemistry, 2000, doi:10.1021/ic991281i).", "Measured: volume 9.59 Å³/atom (293 K, diffraction)."], "structure": {"cell": {"a": 3.35, "b": 7.258, "c": 13.778, "beta": 95.1}, "sites": [["C", "2a", 0.0064, 0.0295, -0.0034], ["H", "2a", 0.0626, 0.127, 0.6186], ["H", "2a", 0.0482, 0.3546, 0.8515], ["H", "2a", 0.2102, 0.0639, 0.372], ["H", "2a", 0.266, 0.2166, 0.4701], ["H", "2a", 0.6569, 0.2217, 0.8232], ["H", "2a", 0.7509, 0.2853, 0.9992], ["H", "2a", 0.819, 0.0825, 0.1316], ["O", "2a", 0.295, 0.3511, 0.6727], ["O", "2a", 0.3324, 0.4041, 0.3046], ["O", "2a", 0.5214, 0.4378, 0.5367], ["O", "2a", 0.5667, 0.1432, 0.2585], ["N", "2a", 0.1644, 0.0951, 0.4415], ["N", "2a", 0.4486, 0.4671, 0.6224], ["N", "2a", 0.4752, 0.3072, 0.2438], ["N", "2a", 0.5577, 0.3602, 0.1516], ["N", "2a", 0.9019, 0.1953, 0.9594], ["N", "2a", 0.9346, 0.2265, 0.8599], ["N", "2a", 0.9513, 0.0081, 0.5888]], "relaxed_in": "r²SCAN+rVV10", "before_relaxation": {"source": "a measured one from the Crystallography Open Database", "space_group": "Pc", "cell": {"a": 3.599, "b": 7.279, "c": 13.938, "beta": 93.27}, "sites": [["C", "2a", 0, 0.0273, 0], ["H", "2a", 0.0195, 0.123, 0.6189], ["H", "2a", 0.0595, 0.338, 0.8569], ["H", "2a", 0.1945, 0.066, 0.3749], ["H", "2a", 0.2215, 0.186, 0.4659], ["H", "2a", 0.7395, 0.251, 0.8449], ["H", "2a", 0.7685, 0.246, 0.9929], ["H", "2a", 0.8505, 0.057, 0.1239], ["O", "2a", 0.301, 0.3541, 0.6723], ["O", "2a", 0.3466, 0.4104, 0.3024], ["O", "2a", 0.4855, 0.4438, 0.5357], ["O", "2a", 0.5697, 0.1525, 0.2608], ["N", "2a", 0.161, 0.0923, 0.4449], ["N", "2a", 0.4338, 0.4709, 0.6217], ["N", "2a", 0.4775, 0.3128, 0.2429], ["N", "2a", 0.5414, 0.3587, 0.15], ["N", "2a", 0.8908, 0.1887, 0.964], ["N", "2a", 0.943, 0.2271, 0.8677], ["N", "2a", 0.949, 0.0117, 0.591]]}}, "notes_on_the_results": {"notes": ["DFT reaches this structure both by itself and after a learned potential has taken the relaxation's first steps. No distortion of lower symmetry was looked for, except any that an order of spins or orbitals brings, so the crystal may be unstable against one.", "Its volume ends 8% smaller and its cell's a ends 7% shorter than in the measured structure from which it began. The calculation leaves out thermal and zero-point expansion.", "The strongest bonds, judged by their lengths, form separate CH₇N₄ and N₃O₄ groups, and the shortest contact between those is H–O at 1.92 Å. Between atoms other than H it is O–N at 2.94 Å.", "Another structure of this formula, a measured one (COD 4300231) in space group P-1, is level with the crystal, and has nearly the same volume.", "The relaxed crystal is itself among the listed phases, and the Materials Project or the COD lists a sample in its space group.", "No moments survive from a start with parallel spins.", "The band gap is indirect, from the zone-boundary point k = (0, 0.5, 0) to the zone-boundary point k = (0.5, 0, 0). The least direct gap lies at Γ. Here k is in the reciprocal axes of the conventional cell."]}, "run_times": {"relaxation_and_ground_state": ["The learned potential PET-MAD, first guess at the structure, which DFT may not use (38 atoms): 21 s on 4 vCPUs (AMD EPYC).", "r²SCAN+rVV10 single point, 2 runs (38 atoms, spin-polarised): 16 s (30 k-points) and 23 s (36 k-points) on 16 vCPUs (Intel Xeon).", "r²SCAN+rVV10 relaxation, 4 runs (38 atoms): from 20 s (20 k-points, 8 steps) to 46 s (36 k-points, 14 steps) on 16 vCPUs (Intel Xeon), summing to 2.2 min.", "r²SCAN+rVV10 single point with band energies, 2 runs (38 atoms, 36 k-points): 13 s (bands at 15 k-points) and 14 s (bands at 57 k-points) on 16 vCPUs (Intel Xeon).", "Together these used 55 vCPU-minutes."]}}